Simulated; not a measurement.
{"step": "Rh(hfac)(CO)2* → Rh(CO)2* + hfac*", "covered_by": "H*, 12 in the cell, or 7.6 a nm²", "abbreviations": {"hfac": "hexafluoroacetylacetonate, C5HO2F6"}, "face": "Rh(111)", "about": "Part of a network of reactions for the thermal atomic layer deposition of Rh on itself. The slab was cut from the crystal at rev-vdW-DF2's lattice (a = 3.811 Å), and is 6.6 Å thick, with its lowest 50% of atoms held. In rev-vdW-DF2's tests of this slab with Cl, CO and an adatom, a finer k-mesh than the energies' moved an energy of adsorption by up to 0.01 eV (0.6%), a wider cell (where the site was the same) by 0.04 eV (2.1%), and more held layers by 0.06 eV (3.0%), where the percentages are of those energies' mean size. The clean slab has no moment in rev-vdW-DF2, but r²SCAN+rVV10 has a magnetic state that is 3 meV an atom lower, which isn't used.", "method": "Plane-wave PAW DFT in our DFT code. rev-vdW-DF2 made the structures and vibrations, from starts that learned potentials proposed, and r²SCAN+rVV10, optB88-vdW and RPBE are single points on those structures. optB88-vdW is close kin to rev-vdW-DF2, so their agreement shows little. RPBE has no dispersion, so it binds large fragments too weakly, to the slab and to each other. A star marks what is adsorbed. Energies are electronic, with no zero-point energy unless they say so. PET-MAD ran with D3 dispersion. The slab is Rh100, with its lowest 50 atoms held, in a cell of 1.57 nm² by 25 Å, with a dipole correction. Its k-mesh is 2×2 shifted for structures and 3×3 for energies, which are extrapolated from a Gaussian smearing of 0.2 eV. Each energy had a search for lower electronic states. rev-vdW-DF2's also tested for a magnet, and the other methods have spin only where it found one. In a bond or a structure the slab's atoms are marked (s) and the layer's (l), and z is from the slab's highest atom under the layer alone. Atoms count as bonded within 1.22 times the sum of their covalent radii plus 0.1 Å, and hollows of different stacking aren't told apart. Wavenumbers are with the slab held still, so by the reduced mass the stretch of a bond to one of its atoms is too low, by up to about half where that atom is much the lighter. The layer is held still too, so the stretch of a heavy atom's bond to one of its light atoms can be several times too low. The layer's copies are spectators, and whatever the equation names is added to them. Every structure has that same count, which stay whole on the slab but are arranged anew, and its energy is taken against the layer alone, as its own search arranged it, which needn't be the lowest way. What is added can squeeze the spectators into the rest of a small cell, which can cost more than on a wide face at this coverage. Only a metal atom that is added, bare or in a complex, may bond to spectators, and not if one of its ligands is their like. Any other bond to one counts as another species, and so as another step. Whether such a layer would form, or last at a process's temperature, isn't tested here. Each reactant and product is at its lowest found, in a cell of its own with the whole layer. But Rh(hfac)(CO)2* was sought by landing the free molecule, so a lower form may lie behind a barrier. A path may pass through such a form, and the values still count from the given one.", "the_layer_alone_in_rev-vdW-DF2": {"copies_by_their_bonds": {"H to 3 Rh": 12}}, "search": "The learned potential PET-MAD began 32 scans, tried tops in 96 further arrangements of the spectators, and refined the lowest. DFT tried 3 of its lowest paths, and a lower one may exist. Moves between sites, of the spectators too, are taken to be faster than the step.", "known_errors": ["Against 15 barriers of small molecules on Ru, Rh, Ir and NiAl, derived from measurements (three are those of functionals that match molecular beams, one of them RPBE), the mean absolute error was 0.41 eV (46% of the mean size) in rev-vdW-DF2, 0.50 (55%) in r²SCAN+rVV10, 0.35 (39%) in optB88-vdW and 0.16 (18%) in RPBE. On average rev-vdW-DF2 put the 7 from the gas 0.56 eV (77%) too low, the 5 splittings on the surface 0.29 eV (31%) too low and the 3 recombinations 0.28 eV (22%) too high. In rev-vdW-DF2, 29 differences between them of over 0.2 eV (0.87 on average) were 58% off, and 86% had the right sign. So rev-vdW-DF2 missed our pass mark (0.2 eV and 25%, with differences under 50% off and 85% right in sign). RPBE met it. Trends between faces are barely tested. No measured case had a halogen, a precursor or a large ligand, or was on Mo or a silicide.", "In all 26 whole reactions that were checked against tabulated enthalpies (of metal halides, carbonyls and RuO₄), all four methods put the way from the gaseous precursor to the film too far uphill, by a mean 1.6 to 1.9 eV a molecule (47% to 57% of the mean size). Their spread doesn't show this error, and how it's shared among the steps is unknown.", "That check is of clean faces. Among spectators only two values were checked, water's binding among O on Ru and CO's barrier to burning among O on Rh (with 0.44 of a layer, against the measured 0.5), and the mean absolute error was 0.18 eV (20% of the mean size) in rev-vdW-DF2, 0.33 (37%) in r²SCAN+rVV10, 0.18 (21%) in optB88-vdW and 0.27 (30%) in RPBE. These are too few for a pass.", "A lower arrangement may exist. A fragment that is no step's reactant has seldom had such a start.", "Of 161 random states and tops on covered faces, a search twice as long from another seed found one lower by over 0.1 eV for 29 (18%), by 1.12 eV at most, and only a higher one for 25. It found one for 1 of the 2 that had none.", "In 14 random cases with no spin in the narrower cells, VASP's r²SCAN+rVV10 gave the saddles' heights over their two ends within 0.008 eV of this program's on average (1.0% of their mean size), and 0.04 eV at worst."], "outcome": "The top is a saddle that was converged on DFT's forces, with a negative curvature along its mode. DFT relaxations from its two sides gave the structures before and after it. Those could stop at 0.05 eV/Å, so either may be a shelf and no true minimum.", "top_above_the_reactants_eV": {"covered": {"rev-vdW-DF2": 0.9, "r²SCAN+rVV10": 0.97, "optB88-vdW": 0.89, "RPBE": 0.64, "range": "0.33 eV, 39% of their mean size (0.08 eV without RPBE)"}, "clean": {"rev-vdW-DF2": 0.87, "r²SCAN+rVV10": 0.89, "optB88-vdW": 0.9, "RPBE": 0.88}}, "top_above_the_free_molecule_eV": {"covered": {"rev-vdW-DF2": -2.16, "r²SCAN+rVV10": -2.92, "optB88-vdW": -2.21, "RPBE": 0.66, "range": "3.58 eV, 180% of their mean size (0.76 eV without RPBE)", "signs": "differ, but only by RPBE's"}, "clean": {"rev-vdW-DF2": -2.52, "r²SCAN+rVV10": -3.37, "optB88-vdW": -2.52, "RPBE": 0.47}}, "rise_of_the_top_from_the_clean_face_eV": {"rev-vdW-DF2": 0.35, "r²SCAN+rVV10": 0.44, "optB88-vdW": 0.3, "RPBE": 0.18, "range": "0.26 eV, 82% of their mean size (0.14 eV without RPBE)", "signs": "agree"}, "entrance": "PET-MAD pressed the molecule through the layer onto the slab and lifted it off in several ways, and DFT relaxed only the highest point of the lowest one or two, with the height of its centre held and springs that keep its bonds from stretching far, which can raise it. A point whose layer then moved by over 0.8 Å is passed over, so the easiest way in may be lower. It lay 3.4 Å from the slab, and at -0.72 eV against the free molecule in rev-vdW-DF2. So no clear barrier over the gas was seen, but the potential may hide one further in.", "rates": {"about": "By transition-state theory, at kT/h over the highest in free energy of the top and the two sides, with no tunnelling, diffusion or count of equivalent paths. Where two fragments meet, a constant is per site, and is to be multiplied by both coverages. The adsorbate's atoms vibrate harmonically on a rigid slab, with imaginary modes and those under 50 cm⁻¹ raised to that, which understates the entropy of what is loosely bound. They leave out the layer's own vibrations and the entropy of its arrangements. The products apart have no energy here, so no rise to them is counted.", "°C": [200, 300, 400], "forward": {"rev-vdW-DF2_zero_point_change_to_the_top_eV": -0.03, "rev-vdW-DF2_prefactor_over_the_top_at_300_°C_per_s": "3.3e+13", "log10_rate_constant_per_s": {"rev-vdW-DF2": [4.1, 5.8, 7.0], "r²SCAN+rVV10": [3.5, 5.3, 6.5], "optB88-vdW": [4.3, 6.0, 7.1], "RPBE": [6.9, 8.1, 9.0], "range": [3.4, 2.8, 2.5], "range_without_RPBE": [0.8, 0.7, 0.6]}}, "from_the_gas": {"about": "Of an ideal gas that is trapped at every collision, and then either leaves or takes this step, on 15 sites a nm². It assumes a free way to where the path begins, which may be a ready hole in the layer, so the real chance may be orders of magnitude lower.", "collisions_per_site_and_s_at_10_Pa": [4200.0, 3800.0, 3500.0], "log10_chance_per_collision_if_the_way_in_is_free": {"rev-vdW-DF2": [0.0, 0.0, 0.0], "r²SCAN+rVV10": [0.0, 0.0, 0.0], "optB88-vdW": [0.0, 0.0, 0.0], "RPBE": [-12.9, -11.7, -10.8], "range": [12.9, 11.7, 10.8], "range_without_RPBE": [0.0, 0.0, 0.0]}}}, "in_rev-vdW-DF2": {"apart": {"Rh(hfac)(CO)2*": "Rh to 3 Rh; C to 1 Rh (×5); O to 1 Rh"}, "along_the_path": {"before": {"eV_against_the_top_on_the_structures_mesh": -0.6, "parting_Rh1–O11_Å": 2.11, "bonded": "Rh to 3 Rh; C to 1 Rh (×4); O to 1 Rh (×2)"}, "top": {"eV_against_the_top_on_the_structures_mesh": 0.0, "parting_Rh1–O11_Å": 2.89, "bonded": "Rh to 3 Rh; C to 1 Rh (×4); O to 1 Rh (×2)"}, "after": {"eV_against_the_top_on_the_structures_mesh": -0.16, "parting_Rh1–O11_Å": 3.53, "bonded": "Rh to 3 Rh; C to 1 Rh (×4); O to 1 Rh (×2)"}}, "at_the_top": {"bonds_to_the_slab_Å": {"Rh1–Rh(s)": [2.48, 2.71, 3.0], "C2–Rh(s)": [1.98], "O6–Rh(s)": [2.07], "C7–Rh(s)": [2.21], "C8–Rh(s)": [2.16], "C10–Rh(s)": [2.17], "O11–Rh(s)": [2.06]}, "own_bonds_Å": {"Rh1–C2": 2.0, "C2–O3": 1.18, "Rh1–C4": 1.86, "C4–O5": 1.15, "O6–C7": 1.32, "C7–C8": 1.45, "C8–C10": 1.48, "C10–O11": 1.35, "C10–C12": 1.54, "C12–F13": 1.36, "C12–F14": 1.35, "C12–F15": 1.35, "C7–C16": 1.54, "C16–F17": 1.36, "C16–F18": 1.35, "C16–F19": 1.35}, "bader_charge_e": -1.03, "bader_charges_e": {"Rh1": 0.36, "C2": 0.83, "O3": -1.07, "C4": 0.96, "O5": -1.09, "O6": -1.0, "C7": 0.65, "C8": -0.09, "C10": 0.57, "O11": -0.98, "C12": 1.75, "F13": -0.61, "F14": -0.63, "F15": -0.64, "C16": 1.74, "F17": -0.63, "F18": -0.61, "F19": -0.64}, "work_function_eV": {"the_layer_alone": 5.48, "with_it": 5.82}, "wavenumbers_cm-1": "52i 30 49 50 55 58 63 64 68 83 92 97 154 159 176 190 213 218 228 292 295 315 346 356 361 371 392 423 434 446 464 477 486 507 545 561 606 633 678 717 770 805 905 977 1022 1062 1071 1094 1114 1164 1199 1207 1276 1378 1805 1987 3058", "to_the_nearest_spectators_Å": ["F14–H(l) 2.57", "F15–H(l) 2.59", "O3–H(l) 2.76"], "structure_Å": "Rh1 0.00 0.00 2.14; C2 -1.24 1.56 1.99; O3 -1.77 2.12 2.88; C4 -0.49 -1.46 3.19; O5 -0.92 -2.35 3.78; O6 3.42 -0.19 2.01; C7 4.37 0.72 2.15; C8 4.23 2.16 2.11; H9 5.06 2.71 2.56; C10 2.96 2.91 2.08; O11 1.81 2.24 1.90; C12 2.83 3.91 3.25; F13 2.72 3.20 4.41; F14 3.92 4.70 3.37; F15 1.74 4.69 3.15; C16 5.54 0.21 3.02; F17 5.99 -1.01 2.62; F18 5.10 0.07 4.29; F19 6.60 1.05 3.04; Rh(s) 0.62 -0.85 -0.11; Rh(s) -0.77 1.57 0.06; Rh(s) -2.02 -0.78 0.06; Rh(s) 3.31 -0.77 0.03; Rh(s) 4.71 1.51 0.11; Rh(s) 3.29 3.81 0.13; Rh(s) 1.89 1.53 -0.04; H(l) 3.30 5.42 0.98; H(l) 0.60 5.44 0.95; H(l) -3.47 3.09 0.95"}}, "run_times": ["a search for a fragment's layers with the learned potential PET-MAD (137 atoms): 1,607 s on 16 vCPUs (AMD EPYC).", "anneals by molecular dynamics, and relaxations with a learned potential, and not DFT (112 atoms): 58 s on one shared H100.", "relaxations with a learned potential, and not DFT (112 atoms): 1 s on one shared H100.", "rev-vdW-DF2 relaxation of a slab in our DFT code, 4 runs (112 atoms): 64 to 84 s each on 16 vCPUs (AMD EPYC).", "rev-vdW-DF2 single point on a slab in our DFT code, with a search for lower electronic states, 4 runs (112 to 131 atoms): 107 to 3,326 s each on 16 vCPUs (AMD EPYC, Intel Xeon).", "a search for a fragment's poses with the learned potential PET-MAD (119 atoms): 3,265 s on 16 vCPUs (Intel Xeon).", "a search for a step's saddles with the learned potential PET-MAD, 2 runs (119 to 131 atoms): 2,594 to 2,780 s each on 16 vCPUs (AMD EPYC).", "a search for a fragment's poses among spectators with the learned potential PET-MAD (131 atoms): 2,152 s on 16 vCPUs (Intel Xeon).", "rev-vdW-DF2 search for a saddle and its ends in our DFT code, with the learned potential PET-MAD choosing the steps (131 atoms): 3,845 s on 16 vCPUs (Intel Xeon).", "r²SCAN+rVV10 single point on a slab in our DFT code, with a search for lower electronic states, 2 runs (112 to 131 atoms): 279 to 528 s each on 16 vCPUs (AMD EPYC).", "optB88-vdW single point on a slab in our DFT code, with a search for lower electronic states, 2 runs (112 to 131 atoms): 93 to 488 s each on 16 vCPUs (AMD EPYC, Intel Xeon).", "RPBE single point on a slab in our DFT code, with a search for lower electronic states, 2 runs (112 to 131 atoms): 67 to 194 s each on 16 vCPUs (AMD EPYC, Intel Xeon).", "rev-vdW-DF2 force constants of an adsorbate by finite differences in our DFT code, 4 runs (131 atoms): 1,307 to 2,282 s each on 16 vCPUs (AMD EPYC, Intel Xeon)."]}